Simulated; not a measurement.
{"property": "hyperfine couplings of a paramagnetic defect, as ESR and ENDOR would see them", "host": "α-Al₂O₃", "formula": "Al2O3", "defect": "Ga on a site of Al next to Zn on a site of Al", "symbol": "Ga_Al–Zn_Al", "charge": 1, "spin_S": "1", "method": "Every coupling is calculated by DFT, and not measured, in the plane-wave PAW program VASP 6.6.1 (a patched build), with the tensors as in Szász, Hornos, Marsman and Gali (Phys. Rev. B 88, 075202). Each is under its method's name: the screened hybrid HSE06; DD-PBE0, an unscreened hybrid with a share of 1/ε∞ = 0.322 of exact exchange (with ε∞ from r²SCAN in our DFT code); the meta-GGA r²SCAN; or the GGA PBEsol. With less exact exchange a trapped carrier tends to spread further. The cell has 190 sites, on r²SCAN's lattice from our DFT code, with the Γ point alone, a cutoff of 405 eV and the PAW files Al_GW, Ga_d_GW, O and Zn_GW. The starting structure and the spin came from an earlier search over sites, shapes and spins, in r²SCAN and HSE06 in our DFT code. HSE06 relaxed it at that spin, aiming at forces under 0.05 eV/Å. Each method was then made self-consistent at that one structure and spin, from HSE06's orbitals. The contact term includes VASP's perturbative term for the core's polarisation at O, which VASP finds with a GGA's potential in every method. It leaves out the frozen core's polarisation at Al, Ga and Zn. No zero-field splitting is given, since this method can't give one for spins on heavier atoms or on separate anions. The calculation is scalar-relativistic, with no spin–orbit coupling, and so has no g shift and no orbital term. It has no vibrations either. Nuclear spins, moments and abundances are from EasySpin's table, after Stone (IAEA INDC(NDS)-0658 and 0650). For Zn the quadrupole moment is from Stone's later table (INDC(NDS)-0833).", "lab_check": "For nuclei other than transition-metal guests' own, the method passed its check against 73 measured couplings of 45 centres: HSE06's median error in a coupling's size was 7%, with 65 within 30%. DD-PBE0's was 7%, r²SCAN's 10% and PBEsol's 19%. HSE06's median error in 16 measured quadrupole couplings' sizes was 8%, and 58 of 71 centres had the point group of their source's model. Signs weren't checked, and many of the measured values were read from abstracts or from others' tables. Another 8 measured centres have no finished calculation.", "known_error": "In tests in HSE06 on a few centres, the largest coupling of the atom with the most spin changed by up to 7% in a cell twice as large (5 centres, in SiC, AlN, Si₃N₄ and HfO₂), by up to 3% with a higher cutoff and finer grids (9 centres), and by under 1% when relaxed further (10). In the first two of those tests, weaker couplings changed by up to 11% and 6%. All of those were at the Γ point. For five more centres in smaller cells of InGaZnO₄, In₂O₃ and ZnO, three of them at a mean-value point, the higher cutoff and finer grids changed none by over 4%. In narrower gaps the spin reaches further, and the errors are larger: for Se⁺ in Si, in PBEsol, 512 sites on a mesh changed the nearest Si's coupling by about 20%, and a weaker one by over a factor of two. Each PAW file was tested on a few small radicals or free ions, against all-electron X2C in PySCF in the same functional, with the coupling's operator by our own code. Each isotope below has VASP's error in a for the worst test with s-like spin, and for the worst with pure p or d spin, whose a comes from polarisation alone, where there was such a test. Those errors are percentages of the all-electron HSE06 value, and a positive one lies on the side away from zero. With p or d spin, much of r²SCAN's and PBEsol's difference from HSE06 in a is this error in the core's treatment, so b and the atoms' spins compare the functionals more fairly. The field gradients weren't tested in that way. Quadrupole couplings of B, Zn, Ga, Ge and In may be somewhat off. Searching 61 defects again, with three times the random moves, found a lower state at 7 of their 183 stable charges (4%).", "definitions": "Couplings are for H = S·A·I, with the state's whole spin S, and include the sign of the isotope's magnetic moment. The isotropic part a is the contact term. The axial part b is half of the dipolar principal value of largest size, so an axial tensor has a + 2b along its axis and a − b across it. At g = 2, 28.0 MHz splits a line by 1 mT. Vzz is the electric field gradient's principal value of largest size, and η is |Vxx − Vyy|/|Vzz|. In the methods other than HSE06, b and Vzz are from the principal values whose axes lie nearest to HSE06's. An atom's spin is the net spin, in electrons, of all the space that is nearer to it than to any other atom, so a vacancy's is shared among its neighbours. The parts by angular momentum are those within its PAW sphere, which misses much of a diffuse orbital and can take in some of a neighbour's. Places are in Å from the defect's middle. They and the axes are in the Cartesian frame of the primitive cell below. A small v is a vacancy.", "notes": ["DD-PBE0 gathers the spin more tightly, and has a force of 0.3 eV/Å at this structure. In a host that screens so weakly HSE06 can still spread a hole too far.", "The a of Zn is rough here, as it leaves out the core's polarisation. VASP's term for that is 14% of it in r²SCAN and 24% of it in PBEsol.", "The quadrupole coupling of Al may be somewhat too small, through its PAW file."], "structure_in_HSE06": {"in_words": "One Zn lies on a 6-fold site of Al, with 6 O at 1.92 to 2.23 Å. One Ga lies on a 6-fold site of Al, with 6 O at 1.88 to 2.08 Å. Those two atoms are 3.53 Å apart.", "atoms_as_element_x_y_z_spin": ["Zn -0.02 -1.39 -1.09 0.15", "Ga 0.02 1.39 1.09 0.00", "O -0.74 2.92 1.87 0.00", "O -0.93 -0.06 1.85 0.00", "O 1.74 1.26 1.87 0.01", "O 0.84 0.17 -0.37 0.20", "O 1.00 -2.82 -0.32 0.17", "O -1.76 -1.49 -0.29 0.04", "O -0.74 -2.63 -2.54 0.22", "O -1.45 1.35 -0.35 0.00", "O -0.66 -0.08 -2.56 0.30", "O 0.76 2.68 -0.34 0.03", "O 1.60 -1.42 -2.62 0.60"]}, "spin_on_all_atoms_by_element": {"HSE06": {"Al": -0.03, "Ga": 0.0, "O": 1.89, "Zn": 0.15}, "DD-PBE0": {"Al": -0.04, "Ga": 0.0, "O": 1.9, "Zn": 0.14}, "r²SCAN": {"Al": -0.03, "Ga": 0.0, "O": 1.85, "Zn": 0.18}, "PBEsol": {"Al": -0.01, "Ga": 0.0, "O": 1.82, "Zn": 0.19}}, "isotopes": {"⁶⁷Zn": {"I": "5/2", "γ/2π_MHz/T": 2.669, "Q_barn": 0.122, "natural_abundance_percent": 4.1, "tests_on_radicals": {"with s-like spin": {"all_electron_a_in_HSE06_MHz": 577, "VASP's_error_percent": {"HSE06": -2, "r²SCAN": -1, "PBEsol": 0}}, "VASP's_error_in_b_in_HSE06_percent": 3}}, "⁶⁹Ga": {"I": "3/2", "γ/2π_MHz/T": 10.248, "Q_barn": 0.171, "natural_abundance_percent": 60.108, "tests_on_radicals": {"with s-like spin": {"all_electron_a_in_HSE06_MHz": 1783, "VASP's_error_percent": {"HSE06": -1, "r²SCAN": -3, "PBEsol": 0}}, "with pure p spin": {"all_electron_a_in_HSE06_MHz": -310, "VASP's_error_percent": {"HSE06": 22, "r²SCAN": 31, "PBEsol": 5}}, "VASP's_error_in_b_in_HSE06_percent": -2}}, "¹⁷O": {"I": "5/2", "γ/2π_MHz/T": -5.774, "Q_barn": -0.0256, "natural_abundance_percent": 0.038, "tests_on_radicals": {"with s-like spin": {"all_electron_a_in_HSE06_MHz": -275, "VASP's_error_percent": {"HSE06": 3, "r²SCAN": 15, "PBEsol": 6}}, "with pure p spin": {"all_electron_a_in_HSE06_MHz": -58.8, "VASP's_error_percent": {"HSE06": 5, "r²SCAN": 69, "PBEsol": 19}}, "VASP's_error_in_b_in_HSE06_percent": 2}}, "²⁷Al": {"I": "5/2", "γ/2π_MHz/T": 11.103, "Q_barn": 0.1466, "natural_abundance_percent": 100.0, "tests_on_radicals": {"with s-like spin": {"all_electron_a_in_HSE06_MHz": 640, "VASP's_error_percent": {"HSE06": -1, "r²SCAN": -5, "PBEsol": 0}}, "with pure p spin": {"all_electron_a_in_HSE06_MHz": -118, "VASP's_error_percent": {"HSE06": 4, "r²SCAN": 11, "PBEsol": -4}}, "VASP's_error_in_b_in_HSE06_percent": 0}}}, "about_the_shells": "No symmetry was imposed on the runs. The approximate point group has those of the crystal's operations that keep the nearby atoms within 0.07 Å (0.2 Å in a flexible network, if its bonds match), and the main spins and their couplings within 15%, in HSE06 or on a mesh if one was run. Spins and tensors are averaged over it, since the supercell and its k-point often have less symmetry than the defect. Where they split like nuclei by more than that, the group found is too low. A shell is the nuclei of one element that lie about as far from the defect's middle and whose principal values match within about 5% of the largest, by symmetry or by chance. Its values are their mean, and its place, neighbours and axis are those of one of them. Only the defect's own atoms, those with the most spin and the most strongly coupled are given, and none that lies nearly as close to the defect's image in the next cell. The values are for one frozen structure, whose spin can be gathered on fewer atoms than ESR finds. A real centre that hops or tunnels between like distortions shows their average, and one on another of the host's sites may differ.", "approximate_point_group": "C1", "shells": [{"nucleus": "⁶⁷Zn", "count": 1, "role": "the defect's own", "place_Å": "-0.02 -1.39 -1.09", "from_the_nearest_atom_with_the_most_spin_Å": 2.23, "neighbours": "6 O at 1.92 to 2.23 Å", "spin_on_each_atom": {"HSE06": 0.15, "DD-PBE0": 0.139, "r²SCAN": 0.184, "PBEsol": 0.192}, "spin_in_its_sphere_in_HSE06": {"s": -0.028, "p": -0.032, "d": 0.21}, "isotropic_a_MHz": {"HSE06": -57.5, "DD-PBE0": -63.6, "r²SCAN": -44.6, "PBEsol": -25.6}, "axial_b_MHz": {"HSE06": -5.17, "DD-PBE0": -5.85, "r²SCAN": -3.64, "PBEsol": -2.97}, "principal_values_in_HSE06_MHz": [-67.8, -52.9, -51.8], "axis_of_b_in_HSE06": "0.77 0.02 -0.63", "quadrupole_coupling_eQVzz/h_MHz": {"HSE06": -12.3, "DD-PBE0": -14.4, "r²SCAN": -8.07, "PBEsol": -6.51}, "η_in_HSE06": 0.61}, {"nucleus": "⁶⁹Ga", "count": 1, "role": "the defect's own", "place_Å": "0.02 1.39 1.09", "from_the_nearest_atom_with_the_most_spin_Å": 4.92, "neighbours": "6 O at 1.88 to 2.08 Å", "spin_on_each_atom": {"HSE06": -0.001, "DD-PBE0": -0.001, "r²SCAN": -0.001, "PBEsol": 0.0}, "spin_in_its_sphere_in_HSE06": {"s": -0.002, "p": -0.002, "d": 0.002}, "isotropic_a_MHz": {"HSE06": -14.8, "DD-PBE0": -15.1, "r²SCAN": -13.5, "PBEsol": -9.9}, "axial_b_MHz": {"HSE06": 0.55, "DD-PBE0": 0.55, "r²SCAN": 0.45, "PBEsol": 0.41}, "principal_values_in_HSE06_MHz": [-15.5, -15.3, -13.7], "axis_of_b_in_HSE06": "-0.13 0.80 0.59", "quadrupole_coupling_eQVzz/h_MHz": {"HSE06": 14.0, "DD-PBE0": 14.3, "r²SCAN": 13.2, "PBEsol": 12.8}, "η_in_HSE06": 0.02}, {"nucleus": "¹⁷O", "count": 1, "role": "the one with the most spin in HSE06", "place_Å": "1.60 -1.42 -2.62", "neighbours": "3 Al at 1.89 to 2.03 Å and 1 Zn at 2.23 Å", "spin_on_each_atom": {"HSE06": 0.6, "DD-PBE0": 0.668, "r²SCAN": 0.467, "PBEsol": 0.399}, "spin_in_its_sphere_in_HSE06": {"s": 0.009, "p": 0.51}, "isotropic_a_MHz": {"HSE06": -19.1, "DD-PBE0": -22.2, "r²SCAN": -30.0, "PBEsol": -8.49}, "core's_part_of_a_in_HSE06_MHz": 41.0, "axial_b_MHz": {"HSE06": -48.6, "DD-PBE0": -53.8, "r²SCAN": -38.0, "PBEsol": -31.4}, "principal_values_in_HSE06_MHz": [-116, 29.6, 29.4], "axis_of_b_in_HSE06": "-0.54 0.33 0.77", "quadrupole_coupling_eQVzz/h_MHz": {"HSE06": -10.6, "DD-PBE0": -12.0, "r²SCAN": -7.78, "PBEsol": -6.23}, "η_in_HSE06": 0.25}, {"nucleus": "¹⁷O", "count": 1, "place_Å": "-0.66 -0.08 -2.56", "from_the_nearest_atom_with_the_most_spin_Å": 2.63, "neighbours": "3 Al at 1.89 to 1.96 Å and 1 Zn at 2.07 Å", "spin_on_each_atom": {"HSE06": 0.295, "DD-PBE0": 0.318, "r²SCAN": 0.252, "PBEsol": 0.233}, "spin_in_its_sphere_in_HSE06": {"s": 0.006, "p": 0.258}, "isotropic_a_MHz": {"HSE06": -16.1, "DD-PBE0": -18.8, "r²SCAN": -19.7, "PBEsol": -8.94}, "core's_part_of_a_in_HSE06_MHz": 20.9, "axial_b_MHz": {"HSE06": -23.7, "DD-PBE0": -25.8, "r²SCAN": -20.1, "PBEsol": -17.7}, "principal_values_in_HSE06_MHz": [-63.5, 9.02, 6.34], "axis_of_b_in_HSE06": "0.12 -0.68 0.73", "quadrupole_coupling_eQVzz/h_MHz": {"HSE06": -5.22, "DD-PBE0": -5.71, "r²SCAN": -4.24, "PBEsol": -3.76}, "η_in_HSE06": 0.45}, {"nucleus": "¹⁷O", "count": 1, "place_Å": "-0.74 -2.63 -2.54", "from_the_nearest_atom_with_the_most_spin_Å": 2.63, "neighbours": "3 Al at 1.88 to 1.98 Å and 1 Zn at 2.04 Å", "spin_on_each_atom": {"HSE06": 0.22, "DD-PBE0": 0.223, "r²SCAN": 0.204, "PBEsol": 0.194}, "spin_in_its_sphere_in_HSE06": {"s": 0.005, "p": 0.193}, "isotropic_a_MHz": {"HSE06": -13.6, "DD-PBE0": -15.4, "r²SCAN": -17.0, "PBEsol": -8.81}, "core's_part_of_a_in_HSE06_MHz": 15.6, "axial_b_MHz": {"HSE06": -18.6, "DD-PBE0": -19.1, "r²SCAN": -17.0, "PBEsol": -15.4}, "principal_values_in_HSE06_MHz": [-50.9, 5.21, 4.87], "axis_of_b_in_HSE06": "0.52 0.49 0.70", "quadrupole_coupling_eQVzz/h_MHz": {"HSE06": -4.28, "DD-PBE0": -4.45, "r²SCAN": -3.76, "PBEsol": -3.48}, "η_in_HSE06": 0.75}, {"nucleus": "¹⁷O", "count": 1, "place_Å": "0.84 0.17 -0.37", "from_the_nearest_atom_with_the_most_spin_Å": 2.86, "neighbours": "2 Al at 1.85 to 1.94 Å, 1 Zn at 1.92 Å and 1 Ga at 2.08 Å", "spin_on_each_atom": {"HSE06": 0.199, "DD-PBE0": 0.2, "r²SCAN": 0.184, "PBEsol": 0.17}, "spin_in_its_sphere_in_HSE06": {"s": 0.004, "p": 0.177}, "isotropic_a_MHz": {"HSE06": -11.1, "DD-PBE0": -12.9, "r²SCAN": -14.5, "PBEsol": -6.65}, "core's_part_of_a_in_HSE06_MHz": 14.4, "axial_b_MHz": {"HSE06": -16.6, "DD-PBE0": -16.7, "r²SCAN": -15.4, "PBEsol": -13.8}, "principal_values_in_HSE06_MHz": [-44.2, 6.3, 4.57], "axis_of_b_in_HSE06": "0.31 0.90 0.30", "quadrupole_coupling_eQVzz/h_MHz": {"HSE06": -5.37, "DD-PBE0": -5.45, "r²SCAN": -4.91, "PBEsol": -4.57}, "η_in_HSE06": 0.54}, {"nucleus": "¹⁷O", "count": 1, "place_Å": "1.00 -2.82 -0.32", "from_the_nearest_atom_with_the_most_spin_Å": 2.76, "neighbours": "3 Al at 1.87 to 1.96 Å and 1 Zn at 1.92 Å", "spin_on_each_atom": {"HSE06": 0.166, "DD-PBE0": 0.158, "r²SCAN": 0.165, "PBEsol": 0.156}, "spin_in_its_sphere_in_HSE06": {"s": 0.004, "p": 0.148}, "isotropic_a_MHz": {"HSE06": -11.3, "DD-PBE0": -12.6, "r²SCAN": -14.4, "PBEsol": -7.25}, "core's_part_of_a_in_HSE06_MHz": 12.0, "axial_b_MHz": {"HSE06": -14.1, "DD-PBE0": -13.5, "r²SCAN": -14.0, "PBEsol": -12.7}, "principal_values_in_HSE06_MHz": [-39.5, 3.24, 2.26], "axis_of_b_in_HSE06": "-0.55 0.81 -0.22", "quadrupole_coupling_eQVzz/h_MHz": {"HSE06": -4.54, "DD-PBE0": -4.43, "r²SCAN": -4.39, "PBEsol": -4.17}, "η_in_HSE06": 0.73}, {"nucleus": "²⁷Al", "count": 1, "place_Å": "2.45 0.09 -3.37", "from_the_nearest_atom_with_the_most_spin_Å": 1.89, "neighbours": "6 O at 1.83 to 1.99 Å", "spin_on_each_atom": {"HSE06": -0.007, "DD-PBE0": -0.008, "r²SCAN": -0.005, "PBEsol": -0.003}, "spin_in_its_sphere_in_HSE06": {"s": -0.003, "p": -0.004, "d": -0.001}, "isotropic_a_MHz": {"HSE06": -11.6, "DD-PBE0": -12.3, "r²SCAN": -9.33, "PBEsol": -7.55}, "axial_b_MHz": {"HSE06": 0.6, "DD-PBE0": 0.64, "r²SCAN": 0.46, "PBEsol": 0.42}, "principal_values_in_HSE06_MHz": [-12.3, -12.0, -10.4], "axis_of_b_in_HSE06": "0.61 0.58 -0.53", "quadrupole_coupling_eQVzz/h_MHz": {"HSE06": -2.6, "DD-PBE0": -2.78, "r²SCAN": -2.28, "PBEsol": -2.27}, "η_in_HSE06": 0.2}], "agreement_between_methods": {"about": "Each is against HSE06. The overlap is 1 − Σ|s − s′|/Σ(|s| + |s′|) over all atoms, and is 1 where their spins are the same. The counts and the mean are over the shells above that have a principal value of 5 MHz or more in HSE06, and the mean is of the changes' sizes, in the principal value whose axis lies nearest to that of HSE06's largest.", "DD-PBE0": {"overlap_of_the_atoms'_spins": 0.95, "shells_with_the_same_sign_of_a": "8 of 8", "same_strongest_shell": true, "mean_change_in_the_largest_principal_value_percent": 7}, "r²SCAN": {"overlap_of_the_atoms'_spins": 0.9, "shells_with_the_same_sign_of_a": "8 of 8", "same_strongest_shell": true, "mean_change_in_the_largest_principal_value_percent": 10}, "PBEsol": {"overlap_of_the_atoms'_spins": 0.84, "shells_with_the_same_sign_of_a": "8 of 8", "same_strongest_shell": true, "mean_change_in_the_largest_principal_value_percent": 32}}, "host_crystal": {"space_group": "R-3c", "primitive_cell_Å": ["-4.7596 0.0000 0.0000", "2.3798 -4.1219 0.0000", "-2.3798 1.3740 4.3321"], "supercell_matrix": [[-2, -3, -1], [0, 2, -1], [3, 0, -1]], "nearest_image_Å": 12.7}, "run_times": ["a rough start in PBEsol or PBEsol+U, an HSE06 relaxation, and the couplings in HSE06 and then in the three other methods, in VASP (190 atoms): 4,938 s on 16 vCPUs (AMD EPYC)."]}